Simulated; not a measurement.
{"formula": "Ba2TmNbO6", "space_group": "Fm-3m", "property": "surface energy and band edges", "of": {"face": "(1 0 0)", "terminations": ["O, with 2 Ba at 0.10 Å beneath it as cut", "TmNbO4, with O at 2.00 Å beneath it as cut"]}, "method": {"name": "r²SCAN on a slab, with HSE06 for the band edges that are marked so", "program": "our DFT code", "known_error": "In our tests on ten faces, ionisation energies were on average 0.4 eV off in HSE06 and 0.8 in r²SCAN, and up to 1.1 and 1.7 too low (MgO), and seven faces' affinities 0.3 and 0.4 eV off on average, and up to 0.9 and 1.2; the surface energy is untested."}, "notes": ["The band edges are the crystal's own, and leave out the face's states in the gap, which either side may hold.", "The cut breaks 22.7 Ba–O (2.97 Å), 2.8 Nb–O (2.00 Å) and 2.8 Tm–O (2.20 Å) bonds per nm², for the two new faces together.", "The slab's two sides differ, so its energy and stress are their means, and any pair of numbers is in the order of the terminations.", "The band edges leave out the 4f levels of Tm, which may really lie in the gap and set the ionisation energy or the affinity.", "The slab is bare and stoichiometric. A learned potential (PET-OMat) chose its cut and starting positions, from which r²SCAN relaxed it, with its middle held. A reconstruction may have been missed.", "The remaining notes are on the crystal's structure and ground state.", "Tm is calculated as trivalent, with its 4f electrons held in the core, so their moment and levels are left out. Its PAW file is pslibrary's, regenerated with an added f projector that was set by agreement with VASP.", "Tm's empty 4f level may really lie below the conduction band, and narrow the gap.", "The gap in r²SCAN is usually too narrow, unless a real 4f level lies inside it."], "caution": "Some of these results are doubtful; see the notes after them.", "values": {"mean_surface_energy_J_per_m2": 1.13, "ionisation_energy_eV": [4.22, 5.72], "electron_affinity_eV": [0.69, 2.19], "ionisation_energy_hse06_eV": [4.87, 6.35], "electron_affinity_hse06_eV": [0.37, 1.85], "filled_surface_states_above_valence_top_eV": 0.73, "empty_surface_states_below_conduction_bottom_eV": 0.17, "mean_tensile_surface_stress_averaged_over_directions_N_per_m": 1.7, "outer_atoms_move_out_from_slab_middle_A": [{"O": -0.01}, {"Tm": -0.02, "Nb": -0.2, "O": -0.08}]}, "structure": {"cell": {"a": 8.396}, "sites": [["Ba", "8c", 0.25, 0.25, 0.25], ["Tm", "4a", 0, 0, 0], ["Nb", "4b", 0.5, 0.5, 0.5], ["O", "24e", 0.2622, 0, 0]], "relaxed_in": "r²SCAN", "starting_structure": "a calculated one from the Materials Project", "slab": {"atoms": 50, "thickness_A": 21.0, "surface_cell": {"a": 5.94, "b": 5.94, "gamma": 90.0}}}, "ground_state": {"method": "r²SCAN", "program": "our DFT code", "energy_above_hull_meV_per_atom": 0, "magnetic_order_without_4f_moments": "none"}, "notes_on_the_results": {"notes": ["The lowest of the face's empty states lies only 0.87 eV under the lower of the two vacuum levels. If it's on that side, it may reach well outside the face."]}, "run_times": {"this_property": ["The learned potential PET-OMat, first guess at the structure, which DFT may not use (10 atoms): 13 s on 4 vCPUs (Intel Xeon).", "The learned potential PET-OMat, screening and relaxations of candidate slabs, 3 runs (at most 128 atoms): from 80 s (1 face) to 7.4 min (7 faces) on 16 vCPUs, summing to 10 min.", "Our DFT code, r²SCAN single point, 6 runs (cell with vacuum): from 21 s (50 atoms, 16 k-points) to 89 s (100 atoms, 8 k-points) on 16 vCPUs (Intel Xeon), summing to 4.1 min.", "Our DFT code, r²SCAN single point, 7 runs: from 10 s (10 atoms, 96 k-points) to 73 s (40 atoms, 12 k-points, cell with vacuum) on 4 vCPUs (Intel Xeon), summing to 3.7 min.", "Our DFT code, r²SCAN relaxation in a fixed cell, 6 runs (cell with vacuum): from 15 s (50 atoms, 9 k-points, 6 steps) to 1.7 min (100 atoms, 6 k-points, 9 steps) on 16 vCPUs, summing to 5.3 min.", "Our DFT code, r²SCAN single point with band energies, 3 runs (cell with vacuum): from 44 s (50 atoms, 16 k-points, bands at 17 k-points) to 2.3 min (100 atoms, 8 k-points, bands at 18 k-points) on 16 vCPUs (Intel Xeon), summing to 4.5 min.", "Our DFT code, r²SCAN single point with band energies (10 atoms, 4×4×4 k-mesh, bands at 1 k-point): 9 s on 4 vCPUs (Intel Xeon).", "Our DFT code, HSE06 single point, 4 runs: from 16 s (10 atoms, 4×4×4 k-mesh) to 46 min (60 atoms, 6 k-points, cell with vacuum) on 16 vCPUs, summing to 62 min.", "Together these used 23 vCPU-hours.", "These runs were for 3 cuts of its faces together."]}}